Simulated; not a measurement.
{"formula": "CoPd3", "space_group": "R-3m", "property": "magnetocrystalline anisotropy and orbital moments", "method": {"name": "r²SCAN with spin–orbit coupling, in the projected form, by second variation, summed by tetrahedra", "program": "dft", "known_error": "On 20 ferromagnetic metals in our tests, given their measured structures and orders, it had the measured easy direction for 16 and the anisotropy constant within a factor of two for 10, but another order can reverse its sign. r²SCAN has no unique form for spins that can tilt. On 60 random magnets with small cells, in the DFT code but with smearing, older PAW data and coarser k-meshes, the spin–orbit part in its multicollinear form, which we trust less, differed from the projected form's by a median of 21%, and had the other sign for 6. In the projected form, second variation came within 10% of self-consistent runs for 56 of the 58 of those that had both."}, "notes": ["The anisotropy field is 2K/M, the magnetic hardness is √(K/μ₀M²), and the bound on the energy product is for a coercivity as large as that field.", "The anisotropy is for 0 K, and includes the dipolar energy. We haven't tested the orbital moments against measurements.", "An element's sites are numbered as they come in the structure.", "The remaining notes are on the crystal's structure and ground state.", "r²SCAN puts the magnetic metals Cr, Fe and Co too low in energy beside many of their compounds, so one that has been made can seem unstable, most of all where that element is among its competing phases.", "r²SCAN can give a metal moments that are too large, or that the real one lacks, and can choose the wrong order."], "caution": "The crystal's structure or ground state is in some doubt; see the notes after the results.", "structure": {"cell": {"a": 2.718, "c": 26.373}, "sites": [["Co", "3a", 0, 0, 0], ["Pd", "3b", 0, 0, 0.5], ["Pd", "6c", 0, 0, 0.2552]], "relaxed_in": "r²SCAN", "starting_structure": "a guess, made by putting other elements into another crystal's structure, and relaxing or resizing it with learned potentials"}, "values": {"anisotropy_constant_MJ_per_m3": 2.85, "anisotropy_energy_meV_per_magnetic_atom": 1.0, "easy_axis": "c", "direction_is_clear_of_the_k_point_error": true, "anisotropy_field_T": 12, "magnetic_hardness_parameter": 3.06, "bound_on_the_energy_product_kJ_per_m3": 76, "spin_magnetisation_T": 0.62, "orbital_moments_μB": {"spins along c": {"Co": 0.117, "Pd1": 0.033, "Pd2": 0.037}, "spins along a": {"Co": 0.087, "Pd1": 0.026, "Pd2": 0.035}}}, "measured": ["Measured on Co0.25Pd0.75 (alloy, Fm-3m): magnetic anisotropy constant 0.07 MJ/m³ (perpendicular film anisotropy Ku = MsHk/2, 50 nm sputtered film on MgO seed, nominal composition, approximate).", "Measured on CoPd3 (phase not stated): saturation moment per atom 0.84 μB."], "ground_state": {"method": "r²SCAN", "program": "dft", "energy_above_hull_meV_per_atom": 30, "magnetic_order": "ferromagnetic"}, "notes_on_the_results": {"notes": ["Spin–orbit coupling is added to the collinear state by second variation. In r²SCAN the spin moments within atomic spheres are Co 2.25, Pd1 0.27, Pd2 0.32 μB. The magnetic atoms are taken to be those of Co.", "The easy axis is c. Spins at right angles to it, along a, cost 1.00 meV per magnetic atom more, so K = 2.85 MJ/m³, to within about 0.10 from the k-points and how they are summed.", "In meV per magnetic atom, the energy along a less that along c is made of +1.09 from spin–orbit coupling in second variation with smearing, −0.04 from removing the smearing and −0.05 from the dipolar fields between the atoms (without a sample's shape). Half the change in each element's spin–orbit energy is Co +0.37, Pd +0.70. That splits what two elements cause together equally between them, and would add up to the first part if second order were exact.", "Orbital moments are means over a site's atoms, projected on orthogonalised (Löwdin) atomic orbitals, in second variation, and positive where parallel to the atom's spin.", "The dipolar part is summed over the spin density of the run without spin–orbit coupling. It leaves out each atom's field on itself, taking an atom to be all the points that lie nearest to it.", "In its projected form, r²SCAN sees the spin density only along the direction that is being tested, so a tilt of the spins away from that direction has no exchange field.", "By the DFT code's own check, the state without spin–orbit coupling may be unstable. No lower one was sought, and it could have another anisotropy.", "The finest k-mesh has 6,272 points. The directions' energies are summed on it by tetrahedra, which have no smearing but converge more slowly with the k-mesh. The density, the spin and orbital moments and the elements' shares have a Gaussian smearing of 0.1 eV. The PAW data and the cutoff, of 561 eV, are the defaults of the DFT code.", "The remaining notes are on the crystal's structure and ground state.", "Another structure of this formula, one from Alexandria in space group P4/mmm, lies 26 meV per atom below the crystal."]}, "run_times": {"this_property": ["r²SCAN single point (4 atoms, 784 k-points, spin-polarised): 29 s on 4 vCPUs (Intel Xeon).", "NumPy and SciPy, dipolar sum over the spin density: 2 s on 4 vCPUs (Intel Xeon).", "r²SCAN single point with force-theorem magnetic anisotropy, continued from the converged state (4 atoms, 784 k-points, 6,272-point k-mesh for the non-self-consistent bands, spin-polarised): 2.9 min on 4 vCPUs (Intel Xeon).", "Together these used 13 vCPU-minutes."]}}